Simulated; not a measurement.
{"formula": "(NH4)2NaInF6", "space_group": "Fm-3m", "property": "lattice thermal conductivity", "of": {"temperature_K": 300}, "method": {"name": "harmonic phonons by finite displacements in r²SCAN", "program": "Our DFT code for the forces and phonopy 4.13 for the interpolation, with our own scripts for the force constants and sums", "known_error": "In our tests of r²SCAN, 11 of 136 crystals with a measured structure had an imaginary mode, and in 7 crystals whose lowest mode was at 20i to 73i cm⁻¹, VASP's lay within 9 cm⁻¹ of it."}, "notes": ["The remaining notes are on the crystal's structure and ground state.", "The gap in r²SCAN is typically 20 to 30% too narrow, by our tests."], "caution": "Some of these results are doubtful; see the notes after them.", "structure": {"cell": {"a": 8.571}, "sites": [["Na", "4a", 0, 0, 0], ["In", "4b", 0.5, 0.5, 0.5], ["N", "8c", 0.25, 0.25, 0.25], ["H", "32f", 0.1812, 0.1812, 0.1812], ["F", "24e", 0.2569, 0, 0]], "relaxed_in": "r²SCAN", "starting_structure": "a calculated one from the Materials Project"}, "values": {"conductivity_W_per_m_K": null}, "ground_state": {"method": "r²SCAN", "program": "our DFT code", "energy_above_hull_meV_per_atom": 7, "magnetic_order": "none"}, "notes_on_the_results": {"notes": ["No conductivity was calculated, since the Boltzmann equation needs every phonon to be real.", "There are imaginary modes at 8 of the 8 wavevectors that were calculated. The lowest calculated mode is 279i cm⁻¹ at Γ. It has 94% of its kinetic energy on H. H moves furthest. So the crystal would distort at 0 K, unless zero-point motion prevents it. Heat can make such a structure stable, which harmonic phonons can't show."]}, "run_times": {"this_property": ["Our DFT code, r²SCAN single point, 7 runs (18 atoms, 4×4×4 k-mesh): 8 to 13 s each on 4 vCPUs (AMD EPYC), summing to 84 s.", "Our DFT code, r²SCAN single point, 56 runs: from 5 s (36 atoms, 32 k-points) to 21 s (72 atoms, 16 k-points) on 16 vCPUs (AMD EPYC), summing to 13 min.", "Our DFT code, r²SCAN DFPT permittivity and Born charges with their ground state (18 atoms, 4×4×4 k-mesh, further k-points of its own for the field's response): 13 s on 4 vCPUs (AMD EPYC).", "phonopy, phonon spectrum and thermal properties from given force constants (18 atoms): 6 s on 4 vCPUs (AMD EPYC).", "phonopy, phonon density of states from given force constants (18 atoms): 8 s on 4 vCPUs (AMD EPYC).", "Together these used 3.5 vCPU-hours."]}}